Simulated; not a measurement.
{"formula": "CaCuMg6O8", "space_group": "P4/mmm", "property": "optical response and colour of a metal", "method": {"name": "r²SCAN+U (U = 3 eV on Cu)", "program": "dft", "known_error": "In our tests on 21 metals, its reflectance near 633 nm missed the measured one by 4 percentage points in the median, but by 19 to 28 in copper, TiN and AuAl₂, and in an earlier test by 38 in VN."}, "notes": ["The spectrum is that of independent particles, without local fields or spin–orbit coupling. The free electrons' damping isn't calculated, but taken as 0.1 eV. The transitions between bands are smeared by 0.1 eV, and their lifetimes, which would smooth peaks and dips, are left out.", "A reflectance is a flat surface's at normal incidence, and the colour is that of its mirror reflection in daylight. They and ε are means over polarisations. The film is free-standing and has that mean ε, and the sunlight is AM1.5G. The sphere is far smaller than the wavelength, and a value for a range is a mean over photon energy. The dip is the lowest clear local minimum from 390 to 750 nm, and its place is only rough.", "These are the figures of the magnetic order that is given, and can change much with that order. The plasma energy and colour can be far off if the moments are false.", "The lowest plasmon is taken as the first energy at which ε₁ rises through zero with an ε₂ under 2, or under 5 if that zero is sharp. The strongest peak of energy loss can lie far higher. Over 8 eV ε₁ often grazes zero, so the plasmon can be many eV wide, and another zero could have counted. Its energy hasn't been tested against measurement.", "The remaining notes are on the crystal's structure and ground state.", "r²SCAN+U can choose the wrong magnetic order, or give one to a crystal that really has none."], "caution": "The crystal's structure or ground state is in some doubt; see the notes after the results.", "structure": {"cell": {"a": 4.339, "c": 8.46}, "sites": [["Ca", "1a", 0, 0, 0], ["Cu", "1c", 0.5, 0.5, 0], ["Mg", "1b", 0, 0, 0.5], ["Mg", "1d", 0.5, 0.5, 0.5], ["Mg", "4i", 0, 0.5, 0.2525], ["O", "2e", 0, 0.5, 0.5], ["O", "2f", 0, 0.5, 0], ["O", "2g", 0, 0, 0.2648], ["O", "2h", 0.5, 0.5, 0.2474]], "relaxed_in": "r²SCAN+U (U = 3 eV on Cu)", "starting_structure": "a calculated one from the Materials Project"}, "values": {"unscreened_plasma_energy_of_free_electrons_eV": 1.29, "least_unscreened_plasma_energy_over_polarisations_eV": 0.17, "polarisation_of_plasmon_and_onset": "across c", "lowest_plasmon_eV": 19.83, "interband_onset_eV": 0.63, "reflectance_percent": {"450 nm": 9, "550 nm": 7, "633 nm": 7, "650 nm": 6}, "permittivity_at_633_nm": {"ε1": 2.9, "ε2": 0.22}, "dip_in_reflectance": {"wavelength_nm": 700, "reflectance_percent": 5}, "interband_ε2": {"0.5 eV": 0.12, "0.75 eV": 0.98, "1 eV": 0.93, "1.25 eV": 0.95, "1.5 eV": 1.2, "2 eV": 0.23, "3 eV": 0.39, "5 eV": 0.44}, "colour_CIELAB": {"L*": 33, "a*": 0, "b*": -4, "C*": 4}, "sunlight_absorbed_by_an_opaque_piece_percent": 90, "daylight_through_a_10_nm_film_percent": 95, "width_of_hyperbolic_range_eV": 0.28, "absorption_of_a_small_sphere_in_water_um2_per_um3": {"400 to 700 nm": 1.7, "700 to 1350 nm": 4.8}, "mean_interband_ε2_from_800_to_2500_nm": 0.9}, "ground_state": {"method": "r²SCAN+U", "program": "dft", "energy_above_hull_meV_per_atom": 102, "magnetic_order": "ferromagnetic", "kind_of_order_is_decided_in_this_method": false}, "notes_on_the_results": {"notes": ["The free electrons' plasma energy is 1.29 eV (1.6 across c and 0.2 along c). The plasmon is given for light polarised across c, where the crystal conducts best. That polarisation's ε₁ first rises through zero at 0.72 eV, but with an ε₂ of 2.1 that is too damped to count as a plasmon. With such a loss a zero counts only if its width is under a fifth of its energy, and this one's width is 0.54 eV. The lowest zero that is sharp, or has little loss, is the plasmon at 19.83 eV.", "Up to 8 eV, the mean ε₂ of the transitions between bands has local peaks of 1.2 at 1.4 eV and 1.1 at 3.4 eV. For light polarised across c, the ε₂ of the transitions between bands first reaches 1 at 0.63 eV. A clear window, in which it stays under 1 just above the plasmon, is looked for only where the plasmon lies under 5 eV.", "At 633 nm, depending on the polarisation, it reflects 4% across c and 12% along c, a contrast of 8 points.", "Between 0.5 and 5 eV, a small sphere of it in water absorbs with its most prominent peak at 0.53 eV, where its cross-section for each volume is 20 μm² per μm³ and ε is −3.5 + 1.9i for the polarisation that absorbs most. The sphere's plasmon needs ε₁ near −3.5 and a small ε₂.", "From 0.3 eV, the lowest energy that is looked at, to 0.58 eV the crystal is hyperbolic: ε₁ is negative for one polarisation and positive for another, and in both larger in size than ε₂. The loss matters least at 0.40 eV, where ε is −10 + 3.7i across c and 3.5 + 0.04i along c. Its upper end is set by the negative ε₁, and just beyond it ε is −1.8 + 1.9i across c.", "The remaining notes are on the crystal's structure and ground state.", "Another structure of this formula, one from the Materials Project in space group P4/mmm too but with its atoms arranged differently, lies 10 meV per atom below the crystal.", "The magnetic order is undecided, since the lowest states are too close to rank with confidence.", "The Cu ions lie on a symmetry axis and, by a rough count from the net moment, may have their d level partly filled, and no run started from a Jahn–Teller distortion that alternates from ion to ion. So r²SCAN+U could have missed a gap that needs such a distortion, or an order of the orbitals or charges.", "The ground state's Fermi level lies about 0.7 eV below a gap of about 2.3 eV, with 1 hole between them for every 16 atoms.", "The crystal comes out as a metal with its U, which suits insulators: a U favours moments, and an order of charges or orbitals that would open a gap can be missed."]}, "run_times": {"this_property": ["r²SCAN+U single point with independent-particle optics (16 atoms, 1,600 k-points, 129 bands, k·p interpolation between the k-points, spin-polarised): 2.1 min on 16 vCPUs (AMD EPYC)."]}}